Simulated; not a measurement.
{"formula": "Li2PuBr6", "space_group": "P-31m", "property": "relaxed structure and formation energy", "method": {"name": "r²SCAN+rVV10", "program": "dft", "known_error": "On compounds of Pa to Cm in our tests, with or without rVV10, it missed over 50 measured formation enthalpies by 0.07 to 0.08 eV per atom and 147 volumes by 2.2% on average."}, "notes": ["The values with spin–orbit coupling rest on a further run, with no atom moved and the spins started along c. All the others leave it out. With Pa to Cm we haven't tested the coupling's effect on the formation energy against measurement, and it can differ much between functionals and between programs.", "The hull is built from a list of measured and predicted phases of these elements, in the same method. Most of those were relaxed by a learned potential and then loosely by DFT, which in a few left the potential's cell as it was.", "In our tests the cohesive energies of Th to Cm missed by up to 1 eV per atom.", "The density takes Pu's mass number as 244.", "The formation energy is relative to bcc Li, distorted δ-Pu (not its usual form, antiferromagnetic in r²SCAN+rVV10, unlike the real metal) and solid Br₂.", "A partly filled 5f shell has several states in r²SCAN, and a calculation can end in one that is up to 0.1 eV per atom above the lowest, with another gap and another ranking of the magnetic orders.", "The moments on plutonium are the spins alone, without the orbital moment, which opposes the spin and is usually as large or larger. The real moments on plutonium, and their order, may be quite different, or they may vanish.", "Plutonium has no stable isotope, so this crystal is radioactive.", "With spin–orbit coupling a gap in r²SCAN+rVV10 is usually too narrow, so it needn't be nearer the real one than the gap without.", "r²SCAN+rVV10 can choose the wrong magnetic order, or give one to a crystal that really has none."], "caution": "Some of these results are doubtful; see the notes after them.", "structure": {"cell": {"a": 6.819, "c": 6.265}, "sites": [["Li", "2c", "1/3", "2/3", 0], ["Pu", "1a", 0, 0, 0], ["Br", "6k", 0.3361, 0, 0.2451]], "relaxed_in": "r²SCAN+rVV10", "before_relaxation": {"source": "a guess, made by putting other elements into another crystal's structure, and relaxing or resizing it with learned potentials", "space_group": "P-31m", "cell": {"a": 6.858, "c": 6.587}, "sites": [["Li", "2c", "1/3", "2/3", 0], ["Pu", "1a", 0, 0, 0], ["Br", "6k", 0.334, 0, 0.2342]]}}, "values": {"formation_energy_eV_per_atom": -1.662, "energy_above_hull_meV_per_atom": 0, "cohesive_energy_eV_per_atom": 3.42, "band_gap_eV": 0.86, "gap_is_direct": false, "least_direct_gap_eV": 1.0, "density_g_per_cm3": 4.85, "volume_Å3_per_atom": 28.03, "magnetic_order": "ferromagnetic", "kind_of_order_is_decided_in_this_method": false, "net_moment_μB_per_formula_unit": 4.0, "formation_energy_with_spin_orbit_eV_per_atom": -1.671, "band_gap_with_spin_orbit_eV": 0.76, "dimensions_of_bonding": 2, "is_polar": false, "nearest_neighbours_Å": {"Li–Br": 2.74, "Pu–Br": 2.76}, "neighbours": {"Li": "6 Br at 2.74 Å [LiBr₆ octahedron]", "Pu": "6 Br at 2.76 Å [PuBr₆ octahedron]", "Br": "2 Li at 2.74 Å and 1 Pu at 2.76 Å"}, "shortest_distances_of_other_pairs_Å": {"Li–Li": 3.94, "Li–Pu": 3.94}, "lowest_mixture_of_other_formulas": [{"formula": "PuBr4", "space_group": "C2/c", "share_of_atoms": 0.556, "formation_energy_eV_per_atom": -1.583, "structure_is_by_analogy": true}, {"formula": "LiBr", "space_group": "Fm-3m", "share_of_atoms": 0.444, "formation_energy_eV_per_atom": -1.736, "structure_is_from": "the Materials Project"}], "energy_above_that_mixture_meV_per_atom": -11}, "notes_on_the_results": {"notes": ["DFT reaches this structure both by itself and after a learned potential has taken the relaxation's first steps. No distortion of lower symmetry was looked for, except any that an order of spins or orbitals brings, so the crystal may be unstable against one.", "Through its 6 Br, Li shares edges with 3 Li and 3 Pu. Through its 6 Br, Pu shares edges with 6 Li.", "The strongest bonds, judged by their lengths, form layers, and the shortest contact between those is Br–Br at 3.90 Å.", "Another structure of this formula, one built by analogy with a form of Li₂UBr₆, in space group P-31c, lies 1 meV per atom above the crystal, which counts as a tie, and has nearly the same volume.", "The relaxed crystal is itself among the listed phases, one built by analogy with a form of Li₂UBr₆.", "The magnetic order is undecided, since the lowest states are too close to rank with confidence.", "The gap depends on the order: in r²SCAN+rVV10 and on the same k-points, another state, with opposed spins and no net moment, has a gap that is 0.09 eV wider.", "A distortion to a lower symmetry strains the crystal by up to 1.1% and shifts atoms by up to 0.02 Å, which is averaged out in the structure that is given.", "The band gap is indirect, from Γ to a point near k = (0.23, 0.22, 0.27). Both edges of the gap belong to the majority spin. The least direct gap within one spin lies at Γ. r²SCAN puts the filled 5f levels of plutonium too high and the empty ones too low, so the real gap may be much wider than r²SCAN's, as it was by 1.5 to 2 eV in our tests of three dioxides. Here k is in the reciprocal axes of the conventional cell."]}, "run_times": {"relaxation_and_ground_state": ["The learned potential PET-OMat, first guess at the structure, which DFT may not use (9 atoms): 17 s on 4 vCPUs (AMD EPYC).", "r²SCAN+rVV10 single point, 5 runs (9 atoms, spin-polarised): from 41 s (96 k-points, light settings) to 1.8 min (192 k-points) on 4 vCPUs (Intel Xeon), summing to 5.9 min.", "r²SCAN+rVV10 single point, 6 runs (spin-polarised): from 19 s to 69 s (both of those: 18 atoms, 48 k-points, light settings) on 16 vCPUs (Intel Xeon), summing to 4.0 min.", "r²SCAN+rVV10 relaxation, 7 runs (spin-polarised): from 32 s (9 atoms, 96 k-points, 2 steps) to 4.9 min (18 atoms, 45 k-points, 10 steps) on 16 vCPUs (Intel Xeon), summing to 15 min.", "r²SCAN+rVV10 single point with band energies, 3 runs (9 atoms, spin-polarised): from 34 s (48 k-points, bands at 20 k-points) to 46 s (144 k-points, bands at 164 k-points) on 16 vCPUs (Intel Xeon), summing to 2.0 min.", "r²SCAN+rVV10+SOC single point with band energies, 2 runs (9 atoms, 48 k-points): 6.3 min (bands at 20 k-points) and 12 min (with a search for the band edges over many further k-points) on 16 vCPUs (Intel Xeon).", "Together these used 11 vCPU-hours."]}}